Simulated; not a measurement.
{"formula": "KS3", "space_group": "P2_1/c", "property": "spin–orbit splittings at the band edges", "method": {"name": "r²SCAN with spin–orbit coupling", "program": "dft", "known_error": "In our tests on 11 semiconductors with no atom heavier than tellurium, r²SCAN's split-off energies were typically 5% under the measured ones (in Carrier and Wei, arXiv:cond-mat/0403409), while its gaps are usually too narrow, and its spin splittings have had only one test against measurement (Sakano et al., arXiv:1205.3005)."}, "notes": ["The bands, and so the gap, were made self-consistent with spin–orbit coupling, with no atom moved.", "The crystal has an inversion, which with time reversal keeps every level twofold, so no band's spins are split.", "Coordinates of k are in the reciprocal axes of the conventional cell.", "The remaining notes are on the crystal's structure and ground state.", "The gap in r²SCAN+rVV10 is typically 20 to 30% too narrow, by our tests."], "structure": {"cell": {"a": 6.413, "b": 11.754, "c": 11.773, "beta": 106.44}, "sites": [["K", "4e", 0.2016, 0.1132, 0.4147], ["K", "4e", 0.2842, 0.6396, 0.4757], ["S", "4e", 0.0246, 0.0838, 0.838], ["S", "4e", 0.1121, 0.1816, 0.7168], ["S", "4e", 0.206, 0.1248, 0.0062], ["S", "4e", 0.2804, 0.6116, 0.0627], ["S", "4e", 0.431, 0.549, 0.2274], ["S", "4e", 0.4422, 0.1231, 0.7238]], "relaxed_in": "r²SCAN+rVV10", "starting_structure": "a calculated one from the Materials Project"}, "values": {"r²SCAN_gap_without_the_coupling_eV": 1.87, "r²SCAN_gap_with_the_coupling_eV": 1.87, "valence_top_at": "Γ", "conduction_bottom_at": "near k = (0.33, 0, −0.33)", "valence_spin_splitting_meV": 0, "valence_spin_splitting_coefficient_α_eV_Å": 0, "conduction_spin_splitting_meV": 0, "conduction_spin_splitting_coefficient_α_eV_Å": 0}, "ground_state": {"method": "r²SCAN+rVV10", "program": "dft", "energy_above_hull_meV_per_atom": 1, "magnetic_order": "none"}, "notes_on_the_results": {"notes": ["Without the coupling, neither edge is a threefold level that lies clear of the other bands, so no split-off energy is given."]}, "run_times": {"this_property": ["r²SCAN single point (32 atoms, 12 k-points): 21 s on 4 vCPUs (AMD EPYC).", "r²SCAN single point (32 atoms, 48 k-points): 17 s on 16 vCPUs (AMD EPYC).", "r²SCAN single point with band energies, 3 runs (32 atoms, 12 k-points): from 15 s (bands at 25 k-points) to 21 s (bands at 63 k-points) on 16 vCPUs (AMD EPYC), summing to 52 s.", "r²SCAN+SOC single point with band energies (32 atoms, 12 k-points, with a search for the band edges over many further k-points): 42 s on 16 vCPUs (AMD EPYC).", "Together these used 31 vCPU-minutes."]}}